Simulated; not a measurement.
{"formula": "RbTiBr3", "space_group": "P-1", "property": "altermagnetism and spin splitting", "method": {"name": "r²SCAN+U+rVV10 (U = 1.4 eV on Ti)", "program": "dft", "known_error": "Its classing of a given order agreed with a second analysis for all 137 antiferromagnets in our tests, so it is as sure as the calculated order and structure."}, "notes": ["The remaining notes are on the crystal's structure and ground state.", "In our tests on five chlorides and bromides, the gap in r²SCAN with a U was up to 1.5 eV too narrow.", "r²SCAN+U+rVV10 can choose the wrong magnetic order, or give one to a crystal that really has none.", "With a U, an order of the d orbitals can distort a crystal far more than it really does."], "structure": {"cell": {"a": 6.451, "b": 7.447, "c": 7.452, "alpha": 60.03, "beta": 84.05, "gamma": 85.25}, "sites": [["Rb", "2i", 0.2453, 0.3397, 0.3326], ["Ti", "1a", 0, 0, 0], ["Ti", "1d", 0.5, 0, 0], ["Br", "2i", 0.222, 0.8349, 0.3359], ["Br", "2i", 0.237, 0.3357, 0.8322], ["Br", "2i", 0.2905, 0.8312, 0.8318]], "relaxed_in": "r²SCAN+U+rVV10 (U = 1.4 eV on Ti)", "starting_structure": "a calculated one from the Materials Project"}, "values": {"is_altermagnet": false, "largest_spin_moment_within_a_sphere_μB": 1.57}, "ground_state": {"method": "r²SCAN+U+rVV10", "program": "dft", "energy_above_hull_meV_per_atom": 0, "magnetic_order": "antiferromagnetic"}, "notes_on_the_results": {"notes": ["In the calculated order, spins are opposed in all of the Ti1–Ti2 pairs at 3.23 Å. An element's sites are numbered as they come in the structure. The real crystal's pattern can be another.", "It isn't an altermagnet, since a translation takes one spin's atoms to the other's, which makes the two spins' bands the same at every k-point. None of the orders that were searched is one.", "The remaining notes are on the crystal's structure and ground state.", "The crystal's relaxation began in space group P6_3/mmc with 10 atoms in the primitive cell, and didn't keep that symmetry."]}}